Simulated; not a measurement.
{"formula": "YFePt6", "space_group": "P4/mmm", "property": "magnetic moments under pressure", "method": {"name": "r²SCAN, from cells of slightly less and more volume with the shape and atoms relaxed, at 0 K", "program": "dft", "known_error": "In our tests of r²SCAN on three strongly magnetic metals, the net moment's fall with pressure was within 12% of the measured one in two of them, but three times too small in YFe₂, and in 29 crystals whose d ln m/d ln V was 1 or more, another meta-GGA found no magnetic order in half, and typically differed by a factor of two in the rest."}, "notes": ["The values leave out spin–orbit coupling.", "The remaining notes are on the crystal's structure and ground state.", "r²SCAN puts the magnetic metals Cr, Fe and Co too low in energy beside many of their compounds, so one that has been made can seem unstable, most of all where that element is among its competing phases.", "r²SCAN can give a metal moments that are too large, or that the real one lacks, and can choose the wrong order."], "values": {"log_moment_slope_with_log_volume": 0.51, "hydrostatic_bulk_modulus_GPa": 211}, "structure": {"cell": {"a": 4.007, "c": 7.956}, "sites": [["Y", "1a", 0, 0, 0], ["Fe", "1b", 0, 0, 0.5], ["Pt", "1c", 0.5, 0.5, 0], ["Pt", "1d", 0.5, 0.5, 0.5], ["Pt", "4i", 0, 0.5, 0.2678]], "relaxed_in": "r²SCAN", "starting_structure": "a calculated one from the Alexandria database"}, "ground_state": {"method": "r²SCAN", "program": "dft", "energy_above_hull_meV_per_atom": 20, "magnetic_order": "ferromagnetic"}, "notes_on_the_results": {"notes": ["With 2% less and more volume (steps of 0.02 in ln V), and the shape and atoms relaxed, in the same magnetic order, the pressure changes by +4.44 and −4.00 GPa, which is a bulk modulus of 211 GPa. Each 1% of volume changes a by 0.34% and c by 0.31%.", "The integral of the spin density's size, which is 0.70 μB per atom, changes by −1.00% when squeezed and by +1.05% when stretched, so d ln m/d ln V is 0.51. The net moment changes by −0.038 and +0.040 μB per formula unit."]}, "run_times": {"this_property": ["r²SCAN relaxation in a fixed cell, 5 runs (8 atoms, 648 k-points, spin-polarised): from 11 s (1 step) to 22 s (3 steps) on 16 vCPUs (AMD EPYC), summing to 88 s."]}}